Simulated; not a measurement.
{"property": "formation energy of a vacancy, by several methods", "host": "NaBr", "host_structure": "rock-salt", "defect": "neutral vacancy of Br", "charge": 0, "unpaired_electrons": 1, "definition": "The energy to take one atom of Br out of the crystal and into half a free Br₂ molecule, which each method calculates in a box of 11 Å at Γ, with no empirical correction. The vacancy was relaxed from one slightly shaken start, and no other form or spin was sought. The neutral state needn't be the stable one.", "in_every_method": "The structures are r²SCAN's, in fixed supercells on the host's r²SCAN lattice, and the other methods' values are at those. A method shares the doubts of those that it builds on. There is no zero-point, thermal or spin–orbit term, and the two functionals have no added dispersion term. The number of unpaired electrons is held.", "check_against_measurements": "The measured energies are few and unsure, and were converted to these references. Those of O vacancies are in MgO, SrO, BaO, Cu₂O and ThO₂, where ThO₂'s is of an ionised vacancy, and the methods agree far better with each other than with MgO's, BaO's and ThO₂'s. Those of F centres are in CsCl, CsBr and CsI.", "methods": [{"method": "r²SCAN", "program": "dft", "how": "Plane-wave PAW DFT at 520 eV, in 216 sites. The structures were relaxed with Γ alone, and the value is from single points with one mean-value k-point.", "known_error": "It missed 5 measured O vacancies by 0.98 eV on average (at worst 1.89 too low), and 3 F centres by 0.27.", "formation_energy_eV": 4.55}, {"method": "HSE06", "program": "dft", "how": "r²SCAN's value, plus the change from r²SCAN to HSE06 in self-consistent single points, in 64 sites at 520 eV with one mean-value k-point.", "known_error": "It missed 5 measured O vacancies by 1.25 eV on average (at worst 2.31 too low), and 3 F centres by 0.53.", "formation_energy_eV": 4.25}, {"method": "RPA+ on r²SCAN's orbitals", "program": "dft", "how": "r²SCAN's value, plus the change from r²SCAN to exact exchange with random-phase correlation and a local short-range correction, evaluated once on r²SCAN's orbitals. That is for the whole cell of 64 sites at 500 eV, without the cores' correlation, at the one k-point (½, ½, 0).", "known_error": "It missed 5 measured O vacancies by 0.90 eV on average (at worst 1.82 too low), and 3 F centres by 0.13.", "formation_energy_eV": 4.66, "each_run_with_its_scf": ["10.0 minutes on 32 vCPUs, with 17 GiB", "16.8 minutes on 32 vCPUs, with 21 GiB", "0.3 minutes on 32 vCPUs, with 3 GiB"]}, {"method": "RPA+ on HSE06's orbitals", "program": "dft", "how": "HSE06's value, plus the change from HSE06 to exact exchange with random-phase correlation and a local short-range correction, evaluated once on HSE06's orbitals. That is for the whole cell of 64 sites at 500 eV, without the cores' correlation, at the one k-point (½, ½, 0).", "known_error": "It missed 5 measured O vacancies by 0.86 eV on average (at worst 1.76 too low), and 3 F centres by 0.12.", "formation_energy_eV": 4.68, "each_run_with_its_scf": ["13.5 minutes on 32 vCPUs, with 21 GiB", "20.5 minutes on 32 vCPUs, with 28 GiB", "0.5 minutes on 32 vCPUs, with 3 GiB"]}, {"method": "CCSD(T) embedded in RPA+", "program": "dft", "how": "The value in RPA+ on HSE06's orbitals, plus the change when coupled cluster with singles, doubles and perturbative triples replaces it for 56 electrons on and around 1 Br and 6 Na in the perfect crystal, and for the same region with its defect, in the same cell and at the same k-point. It keeps about 8 to 11 virtual natural orbitals for each occupied one, with an MP2 correction for more. The rest of the crystal stays in RPA+. The molecule is wholly in CCSD(T).", "known_error": "It missed 5 measured O vacancies by 0.84 eV on average (at worst 1.71 too low), and 3 F centres by 0.05. More virtual orbitals raised MgO's by 0.03 eV, but a Schottky pair's in NaCl by 0.27. No larger region was tried, and it could move a value by tenths of an eV.", "doubts": ["Some of these results are doubtful; see the notes after them."], "formation_energy_eV": 4.6, "each_run_with_its_scf_and_rpa": ["39.7 minutes on 32 vCPUs, with 39 GiB", "64.0 minutes on 32 vCPUs, with 40 GiB", "0.5 minutes on 32 vCPUs, with 3 GiB", "1.2 minutes on 32 vCPUs, with 6 GiB"], "notes_on_the_results": {"doubts": ["In sodium's salts so few virtual orbitals probably leave it 0.1 to 0.3 eV too low."]}}], "warnings_in_those_runs": {"correlation_precision": "With these settings, the correlated method runs partly below double precision."}, "structures": {"about": "r²SCAN's places in the smaller cell, in Å, of the atoms near the change, in the perfect crystal and then with each defect. A star marks CCSD(T)'s region.", "unit_cell_ang": [[5.95, 0.0, 0.0], [0.0, 5.95, 0.0], [0.0, 0.0, 5.95]], "supercell_ang": [[11.9, 0.0, 0.0], [0.0, 11.9, 0.0], [0.0, 0.0, 11.9]], "atoms": ["Br* 0.00 0.00 0.00 → absent", "Na* -2.98 0.00 0.00 → -2.94 0.00 0.00", "Na* 0.00 0.00 -2.97 → 0.00 0.00 -2.95", "Na* 0.00 -2.97 0.00 → 0.00 -2.95 0.00", "Na* 0.00 2.98 0.00 → 0.00 2.95 0.00", "Na* 2.98 0.00 0.00 → 2.95 0.00 0.00", "Na* 0.00 0.00 2.98 → 0.00 0.00 2.95"]}, "run_times": ["r²SCAN relaxation of the crystal, in the DFT code (8 atoms): 9 s on 16 vCPUs (AMD EPYC).", "r²SCAN relaxation, in the DFT code, 3 runs (2 to 215 atoms): 6 to 76 s each on 16 vCPUs (AMD EPYC).", "r²SCAN single point, in the DFT code, 5 runs (2 to 216 atoms): 5 to 108 s each on 16 vCPUs (AMD EPYC).", "HSE06 single point, in the DFT code, 3 runs (2 to 64 atoms): 7 to 96 s each on 16 vCPUs (AMD EPYC).", "RPA+ single point on r²SCAN's orbitals, in the DFT code, 2 runs (63 to 64 atoms): 604 to 1,007 s each on 32 vCPUs (AMD EPYC).", "RPA+ single point, in the DFT code, 2 runs (2 atoms): 21 to 33 s each on 32 vCPUs (Intel Xeon).", "RPA+ single point on HSE06's orbitals, in the DFT code, 2 runs (63 to 64 atoms): 811 to 1,233 s each on 32 vCPUs (AMD EPYC).", "CCSD(T) within RPA+ single point on HSE06's orbitals, in the DFT code, 2 runs (63 to 64 atoms): 2,386 to 3,842 s each on 32 vCPUs (AMD EPYC).", "CCSD(T) within RPA+ single point, in the DFT code (2 atoms): 72 s on 32 vCPUs (Intel Xeon)."]}